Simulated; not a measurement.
{"formula": "Sb4O5Br2", "space_group": "P2_1/c", "property": "phonon spectrum", "method": {"name": "harmonic phonons by finite displacements in r²SCAN+rVV10", "program": "Our DFT code for the forces and phonopy 4.13 for the interpolation, with our own scripts for the force constants and sums", "known_error": "In our tests of r²SCAN, 11 of 136 crystals with a measured structure had an imaginary mode, and in 7 crystals whose lowest mode was at 20i to 73i cm⁻¹, VASP's lay within 9 cm⁻¹ of it."}, "notes": ["The force constants are from frozen waves at 8 distinct wavevectors, on a superlattice that is at least 10 Å across.", "The LO–TO splitting is from Born charges and ε∞ found by perturbation theory in our DFT code with r²SCAN.", "The optical frequencies at Γ are without the shift of the longitudinal modes.", "The zone's boundary is listed only where a wave doubles the cell.", "A negative frequency is an imaginary one.", "Wavevectors q are in the reciprocal axes of the conventional cell.", "The values leave out spin–orbit coupling.", "The remaining notes are on the crystal's structure and ground state.", "The gap in r²SCAN+rVV10 is typically 20 to 30% too narrow, by our tests.", "With spin–orbit coupling a gap in r²SCAN+rVV10 is usually too narrow, so it needn't be nearer the real one than the gap without."], "caution": "Some of these results are doubtful; see the notes after them.", "values": {"has_imaginary_modes": true, "most_imaginary_frequency_cm-1": -17, "most_imaginary_at": "q = (1/2, 0, 0)", "highest_frequency_cm-1": 864, "optical_frequencies_at_gamma_cm-1": [18, 28, 28, 40, 40, 54, 62, 64, 67, 69, 70, 74, 83, 83, 90, 92, 95, 96, 96, 97, 108, 109, 110, 124, 125, 125, 164, 168, 172, 174, 175, 192, 192, 203, 208, 230, 248, 255, 256, 261, 265, 273, 290, 293, 315, 349, 360, 370, 375, 458, 460, 478, 480, 499, 575, 584, 593, 655, 664, 678, 696, 830, 837], "highest_longitudinal_frequency_at_gamma_cm-1": 864, "frequencies_at_zone_boundary_cm-1": {"q = (1/2, 0, 0)": [-17, 15, 31, 33, 34, 43, 48, 54, 57, 60, 65, 66, 67, 67, 75, 75, 83, 87, 90, 90, 93, 95, 105, 106, 115, 115, 121, 121, 126, 165, 170, 175, 175, 176, 193, 195, 200, 210, 231, 245, 256, 259, 262, 266, 268, 290, 294, 316, 342, 364, 376, 389, 461, 467, 477, 494, 525, 559, 585, 594, 621, 671, 699, 716, 835, 844], "q = (0, 0, 1/2)": [15, 15, 24, 24, 29, 29, 48, 48, 53, 53, 64, 64, 72, 72, 78, 78, 89, 89, 90, 90, 98, 98, 102, 102, 111, 111, 124, 124, 138, 138, 170, 170, 182, 182, 205, 205, 219, 219, 235, 235, 257, 257, 262, 262, 287, 287, 310, 310, 355, 355, 376, 376, 460, 460, 480, 480, 579, 579, 591, 591, 659, 659, 691, 691, 837, 837], "q = (1/2, 0, 1/2)": [27, 27, 38, 38, 45, 45, 49, 49, 54, 54, 64, 64, 68, 68, 72, 72, 86, 86, 89, 89, 96, 96, 101, 101, 112, 112, 122, 122, 135, 135, 172, 172, 178, 178, 204, 204, 219, 219, 223, 223, 254, 254, 264, 264, 290, 290, 300, 300, 353, 353, 384, 384, 463, 463, 497, 497, 528, 528, 590, 590, 647, 647, 710, 710, 839, 839], "q = (1/2, 1/2, 1/2)": [29, 29, 41, 41, 49, 49, 51, 51, 65, 65, 66, 66, 71, 71, 76, 76, 89, 89, 92, 92, 96, 96, 107, 107, 113, 113, 124, 124, 155, 155, 167, 167, 184, 184, 197, 197, 219, 219, 232, 232, 240, 240, 246, 246, 293, 293, 294, 294, 353, 353, 363, 363, 470, 470, 492, 492, 527, 527, 593, 593, 663, 663, 678, 678, 847, 847], "q = (1/2, 1/2, 0)": [30, 30, 45, 45, 49, 49, 53, 53, 62, 62, 68, 68, 71, 71, 76, 76, 86, 86, 90, 90, 97, 97, 106, 106, 112, 112, 125, 125, 160, 160, 165, 165, 179, 179, 202, 202, 218, 218, 228, 228, 239, 239, 251, 251, 283, 283, 307, 307, 344, 344, 369, 369, 467, 467, 503, 503, 517, 517, 595, 595, 661, 661, 679, 679, 847, 847], "q = (0, 1/2, 1/2)": [38, 38, 52, 52, 55, 55, 56, 56, 58, 58, 64, 64, 67, 67, 76, 76, 86, 86, 92, 92, 95, 95, 109, 109, 110, 110, 125, 125, 158, 158, 168, 168, 186, 186, 198, 198, 216, 216, 230, 230, 240, 240, 243, 243, 294, 294, 294, 294, 352, 352, 364, 364, 472, 472, 493, 493, 542, 542, 590, 590, 660, 660, 683, 683, 850, 850], "q = (0, 1/2, 0)": [39, 39, 47, 47, 52, 52, 58, 58, 60, 60, 63, 63, 69, 69, 77, 77, 86, 86, 92, 92, 94, 94, 103, 103, 118, 118, 124, 124, 162, 162, 167, 167, 182, 182, 202, 202, 213, 213, 229, 229, 234, 234, 249, 249, 284, 284, 308, 308, 344, 344, 369, 369, 468, 468, 510, 510, 525, 525, 594, 594, 660, 660, 683, 683, 850, 850]}, "dispersion_cm-1": {"(ζ, 0, 0)": {"ζ = 0": [0, 0, 0, 18, 28, 31, 40, 46, 53, 62, 67, 69, 70, 72, 74, 83, 83, 90, 93, 95, 96, 96, 108, 109, 110, 124, 125, 125, 134, 165, 168, 172, 175, 175, 192, 195, 203, 208, 230, 248, 255, 256, 261, 265, 274, 290, 295, 315, 349, 360, 375, 378, 458, 460, 478, 495, 526, 575, 584, 593, 655, 664, 696, 709, 837, 848], "ζ = 1/4*": [11, 15, 19, 28, 28, 32, 37, 48, 56, 62, 62, 66, 69, 74, 76, 83, 86, 87, 89, 92, 95, 96, 103, 108, 114, 118, 123, 124, 129, 165, 170, 173, 174, 175, 193, 195, 202, 209, 231, 245, 257, 257, 262, 265, 272, 290, 294, 316, 345, 362, 377, 382, 460, 461, 479, 495, 525, 567, 585, 593, 638, 667, 705, 706, 836, 846], "ζ = 1/2": [-17, 15, 31, 33, 34, 43, 48, 54, 57, 60, 65, 66, 67, 67, 75, 75, 83, 87, 90, 90, 93, 95, 105, 106, 115, 115, 121, 121, 126, 165, 170, 175, 175, 176, 193, 195, 200, 210, 231, 245, 256, 259, 262, 266, 268, 290, 294, 316, 342, 364, 376, 389, 461, 467, 477, 494, 525, 559, 585, 594, 621, 671, 699, 716, 835, 844]}, "(0, ζ, 0)": {"ζ = 0": [0, 0, 0, 18, 28, 28, 40, 41, 53, 62, 64, 67, 69, 70, 74, 83, 83, 92, 94, 96, 97, 97, 97, 109, 110, 118, 124, 125, 139, 164, 170, 172, 174, 175, 192, 192, 203, 208, 230, 248, 256, 261, 261, 265, 273, 290, 293, 316, 349, 360, 370, 375, 460, 478, 480, 499, 532, 584, 589, 607, 655, 664, 678, 696, 830, 864], "ζ = 5/24*": [-27, -11, 27, 31, 44, 45, 48, 60, 63, 63, 66, 68, 69, 73, 76, 77, 87, 90, 93, 94, 100, 104, 105, 107, 109, 116, 125, 128, 129, 143, 160, 176, 184, 190, 195, 197, 202, 203, 231, 241, 242, 256, 256, 268, 272, 289, 297, 313, 347, 358, 364, 372, 462, 472, 495, 507, 531, 542, 594, 630, 633, 672, 676, 692, 840, 859], "ζ = 1/4*": [-26, -15, 31, 34, 45, 48, 51, 60, 63, 64, 66, 68, 70, 75, 77, 78, 87, 90, 94, 96, 99, 105, 105, 106, 111, 118, 122, 127, 130, 143, 159, 175, 187, 194, 195, 196, 203, 204, 231, 238, 239, 253, 254, 266, 274, 288, 299, 313, 346, 355, 365, 371, 463, 471, 498, 510, 529, 536, 592, 623, 639, 674, 675, 691, 842, 857], "ζ = 1/2": [39, 39, 47, 47, 52, 52, 58, 58, 60, 60, 63, 63, 69, 69, 77, 77, 86, 86, 92, 92, 94, 94, 103, 103, 118, 118, 124, 124, 162, 162, 167, 167, 182, 182, 202, 202, 213, 213, 229, 229, 234, 234, 249, 249, 284, 284, 308, 308, 344, 344, 369, 369, 468, 468, 510, 510, 525, 525, 594, 594, 660, 660, 683, 683, 850, 850]}, "(0, 0, ζ)": {"ζ = 0": [0, 0, 0, 18, 28, 31, 40, 41, 53, 62, 67, 69, 70, 74, 76, 83, 83, 90, 93, 95, 96, 97, 101, 108, 109, 110, 124, 125, 125, 164, 168, 172, 175, 189, 192, 203, 208, 227, 230, 248, 255, 256, 261, 265, 285, 290, 305, 315, 349, 360, 375, 377, 458, 460, 478, 483, 575, 584, 588, 593, 655, 664, 685, 696, 837, 838], "ζ = 1/4*": [10, 10, 21, 23, 27, 32, 37, 44, 54, 59, 66, 68, 71, 73, 76, 85, 85, 87, 92, 93, 97, 98, 101, 104, 110, 111, 124, 124, 129, 152, 167, 177, 178, 179, 203, 206, 207, 227, 228, 243, 256, 258, 260, 264, 286, 289, 306, 314, 350, 359, 375, 377, 459, 460, 479, 482, 576, 582, 589, 592, 656, 662, 687, 694, 837, 838], "ζ = 1/2": [15, 15, 24, 24, 29, 29, 48, 48, 53, 53, 64, 64, 72, 72, 78, 78, 89, 89, 90, 90, 98, 98, 102, 102, 111, 111, 124, 124, 138, 138, 170, 170, 182, 182, 205, 205, 219, 219, 235, 235, 257, 257, 262, 262, 287, 287, 310, 310, 355, 355, 376, 376, 460, 460, 480, 480, 579, 579, 591, 591, 659, 659, 691, 691, 837, 837]}}, "density_of_states": {"bin_width_cm-1": 50, "percent_of_modes": [8, 23, 12, 9, 10, 8, 3, 5, 0, 5, 3, 3, 2, 5, 1, 0, 2, 1], "percent_imaginary": 0.9}, "mean_frequency_cm-1": null, "zero_point_energy_meV_per_atom": null, "vibrational_entropy_J_per_K_mol_atoms": null, "isochoric_heat_capacity_J_per_K_mol_atoms": null}, "structure": {"cell": {"a": 6.62, "b": 5.174, "c": 13.36, "beta": 99.18}, "sites": [["Sb", "4e", 0.1753, 0.2237, 0.5564], ["Sb", "4e", 0.1975, 0.6185, 0.8004], ["O", "2a", 0, 0, 0], ["O", "4e", 0.0679, 0.0066, 0.4183], ["O", "4e", 0.069, 0.159, 0.2093], ["Br", "4e", 0.4892, 0.2086, 0.8832]], "relaxed_in": "r²SCAN+rVV10", "starting_structure": "a measured one from the Crystallography Open Database"}, "ground_state": {"method": "r²SCAN+rVV10", "program": "our DFT code", "energy_above_hull_meV_per_atom": 0, "magnetic_order": "none"}, "notes_on_the_results": {"notes": ["There are imaginary modes at 1 of the 8 wavevectors that were calculated. The lowest calculated mode is 17i cm⁻¹ at q = (1/2, 0, 0). It has 52% of its kinetic energy on O, 27% on Br and 21% on Sb. O moves furthest. So the crystal would probably distort at 0 K, unless zero-point motion prevents it. Heat can make such a structure stable, which harmonic phonons can't show. The interpolation between the waves goes down to 30i cm⁻¹, which may be its own error.", "The sums over the modes don't count as values, since they need every mode to be real. With every imaginary mode, which is 0.9% of all, taken as a real one of the same size, the sums over the zone give a mean frequency of 251 cm⁻¹, a zero-point energy of 46.7 meV per atom, and at 298 K an entropy of 32.3 and a heat capacity of 21.2 J/(K·mol of atoms). The lowest gap in the spectrum runs from 316 to 337 cm⁻¹.", "The dispersion's lines are in the reciprocal axes of the conventional cell, and run from Γ up to the wave that doubles the primitive cell. A point with * is interpolated, which is least sure for the lowest branches, and can make a real mode imaginary. At ζ = 0 the longitudinal modes have their shift for that direction. A mode with * that lies below the lowest calculated one may be the interpolation's own error. Here the interpolation may well make the lowest modes too soft."]}, "run_times": {"this_property": ["Our DFT code, r²SCAN+rVV10 single point, 159 runs: from 10 s (22 atoms, 48 k-points) to 36 s (44 atoms, 24 k-points) on 16 vCPUs, summing to 62 min.", "Our DFT code, r²SCAN DFPT permittivity and Born charges with their ground state (22 atoms, 24 k-points, further k-points of its own for the field's response): 23 s on 16 vCPUs (AMD EPYC).", "phonopy, phonon spectrum and thermal properties from given force constants (22 atoms): 6 s on 4 vCPUs (AMD EPYC).", "phonopy, phonon density of states from given force constants (22 atoms): 3 s on 4 vCPUs (AMD EPYC).", "phonopy, phonon dispersion from given force constants (22 atoms): 2 s on 4 vCPUs (AMD EPYC).", "Together these used 17 vCPU-hours."]}}